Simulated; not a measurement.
{"formula": "La2Ni", "space_group": "C2/m", "property": "Bader charges", "method": {"name": "r²SCAN, with Bader's analysis of the density", "program": "our DFT code", "known_error": "In our tests on over 100 crystals, our DFT code's and VASP's mean charges of an element differed by 0.01 e in the median, and by about 0.3 e at most, in perchlorates, where our DFT code's match a calculation with all the electrons."}, "notes": ["Sites are numbered by element in the order of the structure's list, and are given only where an element's atoms differ by 0.05 e or more.", "A Bader charge is not an oxidation state: in a salt it's usually smaller, and in an alloy it also counts how the atoms share the space.", "Our own script averages the atoms' charges, and gives any maximum of the density on a bond between two like atoms of a non-metal or metalloid to those atoms.", "Electrons between the atoms, as in an electride, count as an atom's unless the density has a maximum there."], "caution": "The crystal's structure or ground state is in some doubt; see the notes after the results.", "values": {"mean_charges_e": {"La": 0.72, "Ni": -1.45}, "charges_of_unlike_sites_e": {"La1": 0.84, "La2": 0.6}, "mean_basin_volumes_Å3": {"La": 30.3, "Ni": 24.0}}, "structure": {"cell": {"a": 12.914, "b": 3.843, "c": 8.581, "beta": 127.3}, "sites": [["La", "4i", 0.0855, 0, 0.3958], ["La", "4i", 0.3289, 0, 0.922], ["Ni", "4i", 0.3756, 0, 0.3135]], "relaxed_in": "r²SCAN", "starting_structure": "a calculated one from the Alexandria database"}, "ground_state": {"method": "r²SCAN", "program": "our DFT code", "energy_above_hull_meV_per_atom": 17, "magnetic_order": "ferromagnetic", "kind_of_order_is_decided_in_this_method": false}, "notes_on_the_results": {"notes": ["The remaining notes are on the crystal's structure and ground state.", "The magnetic order is undecided, since a rougher run with opposed spins, which are slight within the atomic spheres, ended near or below parallel spins and wasn't followed up. DFT often gives a metal weak moments that the real one lacks, so this one's may not be real."]}, "run_times": {"this_property": ["Our DFT code, r²SCAN single point with Bader charges (6 atoms, 540 k-points, spin-polarised): 67 s on 16 vCPUs (AMD EPYC)."]}}